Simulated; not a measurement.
{"formula": "NdAlGe", "space_group": "I4_1md", "property": "relaxed structure and ground state", "method": {"name": "B3LYP", "program": "our DFT code", "in_general": "The crystal is relaxed with density functional theory in our DFT code, a plane-wave PAW code, using B3LYP, a hybrid functional that was fitted to molecules, with a fifth of exact exchange, with spin. DFT starts from a learned potential's guess (PET-MAD or PET-OMat) where that lies near the starting structure, and from the starting structure too where the guess goes far. A few collinear magnetic orders are tried wherever a moment survives, and the relaxation keeps the starting symmetry unless such an order lowers it. All this is at 0 K, for perfectly ordered crystals, without zero-point energy, spin–orbit coupling, a Hubbard U or long-range dispersion forces. Here r²SCAN relaxes each crystal first and searches its magnetic orders. B3LYP then relaxes it again on a coarser k-mesh, and its energy is corrected to the usual mesh by the change that r²SCAN shows between the two. In HSE06, where we tested it, that leaves an error of about 2 meV per atom in an insulator, and up to 20 in a metal. Where both functionals give a crystal no moments and a gap of over 0.15 eV, and r²SCAN shows that the coarser mesh displaces its structure, that is corrected in the same way.", "caveats": ["Holding 4f in the core can leave false steps in formation energy against La and Lu, which keep it in the valence. We haven't measured them in B3LYP. A frozen 4f shell overstates the lanthanides' contraction. In our r²SCAN tests against measured cells, insulators' volumes were typically 2% too large with Pr or Nd and 1 to 2% too small with Dy to Tm, against 0.5% too large with Y, La or Lu.", "Our PAW files hold the 4f electrons of Nd in the core, as those of a trivalent ion, so its 4f moments and levels are left out unless a method treats that shell by name."]}, "notes": ["Nd is calculated as trivalent, with its 4f electrons held in the core, so their moment and levels are left out. Its PAW file is pslibrary's, regenerated by Quantum ESPRESSO 7.5's atomic code with an added f projector that was set by agreement with VASP.", "Holding 4f in the core can leave false steps in formation energy against La and Lu, which keep it in the valence. We haven't measured them in B3LYP. A frozen 4f shell overstates the lanthanides' contraction. In our r²SCAN tests against measured cells, insulators' volumes were typically 2% too large with Pr or Nd and 1 to 2% too small with Dy to Tm, against 0.5% too large with Y, La or Lu."], "structure": {"cell": {"a": 4.321, "c": 14.72}, "sites": [["Nd", "4a", 0, 0, 0], ["Al", "4a", 0, 0, 0.4164], ["Ge", "4a", 0, 0, 0.5826]], "relaxed_in": "B3LYP", "starting_structure": "a calculated one from the Materials Project", "before_relaxation": {"space_group": "I4_1md", "cell": {"a": 4.268, "c": 14.655}, "sites": [["Nd", "4a", 0, 0, 0], ["Al", "4a", 0, 0, 0.416], ["Ge", "4a", 0, 0, 0.5821]]}}, "values": {"volume_Å3_per_atom": 22.9, "density_g_per_cm3": 5.89, "formation_energy_eV_per_atom": -0.762, "band_gap_eV": 0.0, "magnetic_order_without_4f_moments": "none"}, "notes_on_the_results": {"notes": ["Relaxed NdAlGe: space group I4_1md, 6 atoms in the primitive cell, 22.90 Å³ per atom, 5.89 g/cm³", "Neighbours: Nd has 6 Al (2 at 3.27 and 4 at 3.29 Å) and 6 Ge (2 at 3.28 and 4 at 3.29 Å). Al has 3 Ge (1 at 2.45 and 2 at 2.49 Å) and 6 Nd (2 at 3.27 and 4 at 3.29 Å). Ge has 3 Al (1 at 2.45 and 2 at 2.49 Å) and 6 Nd (2 at 3.28 and 4 at 3.29 Å).", "Formation energy: −0.762 eV per atom, from double hcp Nd (space group P6_3/mmc), fcc Al (space group Fm-3m) and Ge (space group Fd-3m).", "Magnetism: no moments. Nd's 4f moment is left out, since its 4f electrons are held in the core. No lower state with moments came from a search in r²SCAN.", "r²SCAN had relaxed the crystal to 22.25 Å³ per atom.", "Band gap (B3LYP): none, as the valence and conduction bands overlap, by at least 0.06 eV."]}, "run_times": {"this_calculation": ["Our DFT code, r²SCAN single point, 7 runs (6 atoms): from 6 s (64 k-points, spin-polarised) to 13 s (800 k-points) on 4 vCPUs (AMD EPYC), summing to 61 s.", "Our DFT code, r²SCAN relaxation, 2 runs (6 atoms): 11 s (147 k-points, 5 steps) and 16 s (288 k-points, 4 steps) on 4 vCPUs (AMD EPYC).", "Our DFT code, B3LYP relaxation (6 atoms, 147 k-points, 5 steps): 28 min on 16 vCPUs (Intel Xeon).", "Our DFT code, r²SCAN single point with band energies, 3 runs (6 atoms, 400 k-points): from 9 s (bands at 50 k-points) to 18 s (bands at 172 k-points) on 4 vCPUs (AMD EPYC), summing to 37 s.", "Our DFT code, r²SCAN single point with band energies (6 atoms, 400 k-points, bands at 546 k-points): 9 s on 16 vCPUs (AMD EPYC).", "Our DFT code, B3LYP single point (6 atoms, 147 k-points): 29 s on 16 vCPUs (AMD EPYC).", "Our DFT code, B3LYP single point with band energies (6 atoms, 147 k-points, bands at 8 k-points): 1.8 min on 16 vCPUs (AMD EPYC).", "Together these used 8.3 vCPU-hours."]}}